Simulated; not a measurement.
{"fragment": "CH2NC", "formula": "C2H2N", "face": "NiSi(111)", "about": "Part of a network of reactions for the thermal atomic layer deposition of NiSi on itself. The slab was cut from the crystal at rev-vdW-DF2's lattice (a = 5.156, b = 3.364, c = 5.600 Å), and is 8.2 Å thick, with its lowest 57% of atoms held and Ni and Si outermost. In rev-vdW-DF2 it had the lowest surface energy, by only 1 to 3%, of 39 endings of 9 low-index faces that aren't polar, each in its smallest cell, at chemical potentials midway between those of the film's equilibria with its two neighbouring solids. In rev-vdW-DF2's tests of this slab with Cl, CO and an adatom, a finer k-mesh than the energies' moved an energy of adsorption by up to 0.01 eV (0.8%), a wider cell (where the site was the same) by 0.009 eV (0.7%), and more held layers by 0.03 eV (2.3%), where the percentages are of those energies' mean size.", "method": "Plane-wave PAW DFT. rev-vdW-DF2 made the structures and vibrations, from starts that learned potentials proposed, and r²SCAN+rVV10, optB88-vdW and RPBE are single points on those structures. optB88-vdW is close kin to rev-vdW-DF2, so their agreement shows little, and RPBE has no dispersion, so it binds large fragments too weakly. A star marks what is adsorbed. Each fragment is alone in its cell on a clean face, where a film that grows is crowded and rough. Energies are electronic, with no zero-point energy unless they say so. The slab is Ni42Si48, with its lowest 51 atoms held, in a cell of 1.16 nm² by 22.5 Å, with a dipole correction. Its k-mesh is 2×2 shifted for structures and 3×3 shifted for energies, which are extrapolated from a Gaussian smearing of 0.2 eV. Each energy had a search for lower electronic states. rev-vdW-DF2's also tested for a magnet, and the other methods have spin only where it found one. Free molecules and solids were relaxed in rev-vdW-DF2 too, in cells and meshes of their own, and each method has one cutoff for them and the slab. Atoms count as bonded within 1.22 times the sum of their covalent radii plus 0.1 Å, and hollows of different stacking aren't told apart. Wavenumbers are with the slab held still, so by the reduced mass the stretch of a bond to one of its atoms is too low, by up to about half where that atom is much the lighter.", "search": "The learned potential PET-MAD relaxed 112 starts, which were made by docking it at random sites. It then tried 64 changes to the lowest. Another learned potential relaxed 144 more starts. DFT relaxed 2 of the proposed structures.", "known_errors": ["Against 9 binding energies of H, O and small molecules on Ru, Rh and Ir, derived from measurements, the mean absolute error was 0.33 eV (29% of the mean size) in rev-vdW-DF2, 0.49 (43%) in r²SCAN+rVV10, 0.33 (29%) in optB88-vdW and 0.29 (25%) in RPBE. In rev-vdW-DF2, all of them were too strong. RPBE's error is mostly that of NH₃ and two alkanes, which it binds too weakly or not at all. In rev-vdW-DF2, 7 differences between them of over 0.2 eV (0.61 on average) were 25% off, and 100% had the right sign. So rev-vdW-DF2 missed our pass mark (0.2 eV and 25%, with differences under 50% off and 85% right in sign). Trends between faces are barely tested. No measured case had a halogen, a precursor or a large ligand, or was on Mo or a compound.", "A random 75 early fragments were searched again, about three times as hard and from another seed. In rev-vdW-DF2 that found a state over 0.1 eV lower (3% of a mean formation energy) in 6 of them, by at most 0.8 eV. The larger ones among them had had about 50 to 65 starts on PET-MAD, where later ones have 112."], "formation_energy_eV": {"reaction": "2 CH4(g) + NH3(g) → CH2NC* + 4.5 H2(g)", "rev-vdW-DF2": 2.66, "r²SCAN+rVV10": 2.86, "optB88-vdW": 2.64, "RPBE": 3.73, "range": "1.09 eV, 37% of their mean size (0.22 eV without RPBE)", "signs": "agree"}, "in_rev-vdW-DF2": {"bonded": "C to 1 Ni and 2 Si; N to 1 Si; C to 1 Si", "bonds_to_the_slab_Å": {"C1–Ni(s)": [1.9], "C1–Si(s)": [1.9, 2.35], "N2–Si(s)": [1.87], "C3–Si(s)": [1.96]}, "own_bonds_Å": {"C1–N2": 1.33, "N2–C3": 1.46, "C3–H4": 1.1, "C3–H5": 1.1}, "bader_charge_e": -1.9, "bader_charges_e": {"C1": -0.33, "N2": -1.39, "C3": -0.27, "H4": 0.04, "H5": 0.04}, "work_function_eV": {"clean": 4.92, "with_it": 4.6}, "d_band_centre_of_the_bonded_atoms_when_clean_eV": -2.02, "largest_move_of_a_slab_atom_Å": 0.62, "poses_and_their_eV_above_it_on_the_structures_mesh": [["C to 1 Ni and 2 Si; N to 1 Si; C to 1 Si", 0.0], ["C to 1 Ni and 1 Si; N to 1 Si; C to 1 Si", 0.26]], "structure_Å": "C1 0.00 0.00 0.54; N2 0.59 -1.04 1.13; C3 1.97 -1.01 1.60; H4 2.18 -0.04 2.09; H5 2.14 -1.83 2.32; Si(s) 0.65 1.58 -0.29; Si(s) -0.12 -2.26 -0.10; Ni(s) -1.69 -0.31 -0.26; Si(s) 3.04 -1.21 -0.02"}, "run_times": ["a search for a fragment's poses with the learned potential PET-MAD (95 atoms): 793 s on 16 vCPUs (AMD EPYC).", "relaxations with a learned potential, and not DFT (95 atoms): 7 s on one shared H100.", "rev-vdW-DF2 relaxation of a slab, 3 runs (90 to 95 atoms): 40 to 181 s each on 16 vCPUs (AMD EPYC).", "rev-vdW-DF2 single point on a slab, with a search for lower electronic states, 3 runs (90 to 95 atoms): 17 to 342 s each on 16 vCPUs (AMD EPYC).", "r²SCAN+rVV10 single point on a slab, with a search for lower electronic states, 2 runs (90 to 95 atoms): 106 to 180 s each on 16 vCPUs (AMD EPYC).", "optB88-vdW single point on a slab, with a search for lower electronic states, 2 runs (90 to 95 atoms): 37 to 85 s each on 16 vCPUs (AMD EPYC).", "RPBE single point on a slab, with a search for lower electronic states, 2 runs (90 to 95 atoms): 27 to 55 s each on 16 vCPUs (AMD EPYC).", "rev-vdW-DF2 force constants of an adsorbate by finite differences in the DFT code (95 atoms): 673 s on 16 vCPUs (AMD EPYC)."]}